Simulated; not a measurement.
{"material": "amorphous SiO₂/largely crystalline HfO₂ with an oxide layer of 75% Sr and 25% Te", "family": "dipole layers between amorphous silica and largely crystalline hafnia", "design": {"dopant": "Te", "codopant": "Sr", "share": 75}, "added_cations_1e14_per_cm2": {"Sr": 5.44, "Te": 1.81}, "method": "Learned potentials made this structure. NEP89 quenched the two films, and PET-MAD relaxed them, and then, with every mass set to 25 u, melted the middle of the stack at 5000 K, held it at 3200 K for 4.5 ps, cooled it to 1400 K in 9 ps and then to 100 K, and relaxed it. r²SCAN at 500 eV (PAW, Γ point, dipole correction) then relaxed it for up to 12 steps, towards 0.12 eV/Å. Atoms tagged 0 stayed where the potentials put them, and those tagged 2 moved as one body. The undoped stacks' and crystalline oxides' values were calculated beforehand in the DFT code, with the same PAW files. A threshold shift is the vacuum step of a blank, which is the same stack with a layer of HfO₂, less this stack's.", "check_against_measurements": "This method missed its check: for six elements, differences between mean shifts were 0.32 V off, where 0.25 was allowed and predicting no change gives 0.44. That supports a large change's direction, and not its size. The other quantities are unchecked. Measured with Sr alone, in other stacks: the most negative of five caps of unknown dose (Kirsch et al., Applied Physics Letters, 2008), whose shifts were 0.25 to 0.6 V in size (Sivasubramani et al., VLSI Symposium 2007). No measured shift was compared for Te.", "limits": "There is no silicon channel, gate metal or fixed charge, and the layer was put at the interface by hand. The potentials have no explicit long-range electrostatics. PET-MAD's energies favour large dipoles more than r²SCAN's do, so it probably exaggerates differences between layers. The slab's free faces can set its gap. The melt's height is fixed by an assumed volume for each oxide, which the added thickness mostly repeats.", "note": "This is one small glass. Its step scatters from glass to glass by 0.6 to 1.2 V, depending on the layer, so only the mean of many is a prediction. A state's shares are as the DFT code divides it among the atoms, and another division would give other shares.", "zero_of_the_shifts": "The blank only adds HfO₂ to HfO₂, which should shift nothing, yet its vacuum step lies 0.26 ± 0.05 V from that of the stack with no layer, for an unknown cause. So the zero of these shifts is unsure by about that much, and those from the blank were mostly more negative than the measured ones.", "threshold_shift_of_all_cells_V": {"mean": -1.175, "standard_error": 0.09, "cells": 128, "mean_from_the_stack_with_no_layer": -0.911}, "r2SCAN": {"vacuum_step_hafnia_less_silica_eV": 1.949, "slab_gap_eV": 2.342, "highest_filled_state_shares": {"O": 0.95, "Si": 0.0, "Hf": 0.05, "Sr": 0.0, "Te": 0.0}, "lowest_empty_state_shares": {"O": 0.68, "Si": 0.18, "Hf": 0.0, "Sr": 0.14, "Te": 0.0}, "threshold_shift_V": -2.723, "largest_force_left_eV_per_angstrom": 0.118, "dopants": {"Sr": {"effective_coordination_number": 4.45, "oxygen_bond_angstrom": 2.467, "share_of_its_oxygens_on_Si": 0.5, "share_of_its_oxygens_on_Hf": 0.54}, "Te": {"effective_coordination_number": 2.96, "oxygen_bond_angstrom": 1.876, "share_of_its_oxygens_on_Si": 0.17, "share_of_its_oxygens_on_Hf": 0.67}}, "Si_O_Si_bridges": 42, "oxygens_on_one_Si": 11, "O_O_bonds": 0}, "structure_from_the_learned_potentials": {"cell_angstrom": [10.5, 10.5, 29.0], "elements": "O O O O O O Si O O O O Si O Si O O O O O O Si Si O O O Si O O Si Si O O Si O O O Si Si O O O Si O Si O Si O O O O O Si Si Si O O Si Si O Si O Si O Si O O O Si O O O Si O O O Hf O O O Hf Hf Hf O O O Hf Hf O O O O O O O O O O O Hf O O Hf O Hf O Hf O O Hf Hf O O Hf O O Hf Hf Hf O O O O O Hf Hf Hf O O O O O O Hf O O O Hf Hf O O Hf Hf O O Sr O Te Sr O O O O Sr O O Sr O Te Sr O O Sr", "tags": "100011010110110101000100011010111101001101001011100110001101101100100010121122221211212212122221111112212112212121122112222121111212211211122212111111111111111111", "positions_angstrom": [[0.708, 6.966, 10.179], [0.661, 9.747, 7.981], [6.392, 0.08, 5.716], [7.056, 6.276, 7.606], [8.98, 0.684, 11.347], [6.621, 4.456, 9.542], [3.548, 4.322, 8.228], [0.738, 0.405, 12.786], [1.014, 5.761, 5.358], [4.122, 7.907, 13.867], [8.073, 9.598, 13.279], [2.032, 4.522, 5.657], [3.64, 6.456, 11.596], [6.496, 9.588, 9.75], [0.21, 8.219, 5.863], [8.685, 2.128, 9.268], [8.786, 9.761, 6.705], [3.602, 5.346, 9.455], [6.623, 9.384, 8.13], [3.448, 2.837, 8.875], [7.683, 5.137, 8.536], [3.11, 7.027, 13.06], [4.848, 4.446, 7.258], [6.923, 8.059, 5.78], [3.56, 4.6, 5.005], [10.323, 5.928, 9.292], [7.028, 5.372, 12.152], [0.083, 6.417, 7.769], [1.517, 10.31, 9.26], [8.781, 2.547, 7.73], [7.825, 8.986, 10.501], [2.263, 4.116, 11.478], [9.501, 6.333, 16.513], [1.706, 7.77, 12.648], [0.452, 0.403, 5.602], [10.491, 2.788, 11.741], [10.4, 6.648, 6.159], [6.131, 1.59, 6.283], [0.387, 4.485, 9.748], [9.987, 8.684, 11.8], [1.228, 3.154, 5.208], [0.618, 4.253, 11.385], [7.602, 1.926, 6.842], [0.953, 1.858, 6.169], [1.786, 9.132, 10.362], [5.069, 4.354, 5.651], [8.731, 5.941, 9.507], [5.197, 8.96, 10.327], [4.88, 4.03, 11.412], [2.431, 1.623, 6.778], [10.278, 2.245, 7.223], [0.193, 1.216, 11.583], [7.818, 1.646, 10.516], [3.51, 1.493, 7.97], [5.62, 2.829, 5.331], [5.017, 1.381, 7.437], [8.594, 9.509, 11.804], [6.502, 4.27, 11.191], [8.871, 6.285, 5.673], [3.585, 4.904, 11.077], [0.786, 0.984, 10.062], [7.275, 6.494, 6.014], [9.731, 9.419, 18.152], [0.883, 8.1, 11.3], [2.263, 4.556, 7.269], [8.531, 4.134, 7.598], [6.614, 0.701, 10.071], [10.399, 9.663, 6.535], [6.222, 5.468, 5.259], [3.064, 0.186, 8.78], [9.435, 6.847, 18.111], [7.186, 9.444, 6.595], [0.604, 9.257, 20.279], [4.081, 10.266, 23.983], [5.453, 9.366, 18.054], [9.339, 8.166, 19.792], [9.317, 2.619, 21.981], [7.577, 7.826, 23.937], [7.583, 10.268, 23.986], [5.828, 3.867, 23.565], [9.306, 2.822, 19.855], [7.58, 1.208, 22.46], [4.134, 4.018, 20.0], [7.39, 4.024, 19.951], [4.078, 2.573, 23.932], [5.841, 2.806, 19.875], [4.083, 6.453, 22.459], [9.33, 0.089, 22.172], [2.318, 6.737, 18.448], [4.077, 5.016, 23.991], [0.502, 6.722, 20.296], [2.323, 2.613, 21.98], [0.583, 5.013, 23.995], [9.325, 7.867, 21.98], [5.832, 0.09, 22.168], [8.02, 5.63, 16.42], [6.932, 2.998, 15.226], [7.578, 9.159, 19.843], [2.357, 2.897, 19.89], [7.742, 6.658, 20.21], [2.189, 1.598, 18.345], [5.832, 9.118, 23.558], [5.826, 2.616, 21.977], [4.046, 5.549, 18.589], [7.578, 5.018, 23.995], [0.637, 5.417, 18.703], [0.658, 3.973, 20.147], [0.573, 2.571, 23.936], [9.327, 3.868, 23.57], [5.826, 8.184, 19.784], [5.832, 5.337, 22.175], [4.036, 1.458, 20.29], [7.58, 6.456, 22.465], [4.063, 6.718, 20.306], [4.064, 9.269, 20.129], [2.334, 9.115, 23.558], [0.584, 6.45, 22.463], [0.616, 0.199, 18.829], [9.214, 1.064, 15.348], [2.339, 7.862, 21.973], [7.572, 2.575, 23.938], [4.087, 7.824, 23.931], [9.331, 5.341, 22.183], [2.34, 8.146, 19.882], [4.08, 1.204, 22.458], [5.364, 2.387, 16.491], [2.338, 4.241, 18.215], [2.295, 9.548, 18.275], [0.592, 1.477, 20.42], [0.588, 7.821, 23.93], [3.984, 0.932, 16.495], [2.332, 5.335, 22.173], [9.331, 9.12, 23.563], [9.728, 1.65, 18.279], [0.276, 5.292, 16.566], [0.581, 10.262, 23.989], [7.534, 5.428, 18.513], [3.976, 0.224, 18.592], [5.715, 1.551, 18.292], [2.328, 0.087, 22.169], [0.579, 1.203, 22.462], [2.329, 3.867, 23.565], [7.6, 1.556, 20.301], [5.833, 7.866, 21.973], [3.653, 7.811, 9.351], [7.28, 2.819, 11.458], [4.536, 5.348, 14.979], [4.8, 9.135, 15.775], [2.906, 5.618, 13.933], [6.468, 0.515, 15.611], [10.474, 5.321, 12.328], [9.328, 4.363, 18.536], [10.294, 9.463, 14.564], [5.673, 4.07, 17.842], [4.05, 6.29, 16.476], [8.634, 5.478, 13.808], [5.836, 6.646, 18.444], [7.648, 1.391, 14.401], [7.746, 0.186, 17.977], [9.641, 7.344, 15.286], [3.934, 3.62, 15.534], [1.526, 3.022, 16.362]]}, "structure_after_r2SCAN": {"cell_angstrom": [10.5, 10.5, 29.0], "elements": "O O O O O O Si O O O O Si O Si O O O O O O Si Si O O O Si O O Si Si O O Si O O O Si Si O O O Si O Si O Si O O O O O Si Si Si O O Si Si O Si O Si O Si O O O Si O O O Si O O O Hf O O O Hf Hf Hf O O O Hf Hf O O O O O O O O O O O Hf O O Hf O Hf O Hf O O Hf Hf O O Hf O O Hf Hf Hf O O O O O Hf Hf Hf O O O O O O Hf O O O Hf Hf O O Hf Hf O O Sr O Te Sr O O O O Sr O O Sr O Te Sr O O Sr", "tags": "100011010110110101000100011010111101001101001011100110001101101100100010121122221211212212122221111112212112212121122112222121111212211211122212111111111111111111", "positions_angstrom": [[0.794, 6.924, 10.146], [0.661, 9.747, 7.981], [6.392, 0.08, 5.716], [7.056, 6.276, 7.606], [8.959, 0.689, 11.308], [6.598, 4.448, 9.497], [3.548, 4.322, 8.228], [0.678, 0.275, 12.701], [1.014, 5.761, 5.358], [4.164, 8.191, 13.702], [8.218, 9.615, 13.348], [2.032, 4.522, 5.657], [3.671, 6.554, 11.538], [6.425, 9.644, 9.756], [0.21, 8.219, 5.863], [8.7, 2.138, 9.262], [8.786, 9.761, 6.705], [3.587, 5.343, 9.447], [6.623, 9.384, 8.13], [3.448, 2.837, 8.875], [7.683, 5.137, 8.536], [3.179, 7.198, 13.018], [4.848, 4.446, 7.258], [6.923, 8.059, 5.78], [3.56, 4.6, 5.005], [10.346, 5.91, 9.303], [7.02, 5.461, 12.034], [0.083, 6.417, 7.769], [1.522, 10.307, 9.265], [8.781, 2.547, 7.73], [7.651, 9.034, 10.632], [2.255, 4.201, 11.5], [9.862, 6.544, 16.333], [1.699, 7.786, 12.608], [0.452, 0.403, 5.602], [10.55, 2.756, 11.753], [10.4, 6.648, 6.159], [6.131, 1.59, 6.283], [0.385, 4.446, 9.731], [9.922, 8.634, 11.542], [1.228, 3.154, 5.208], [0.61, 4.243, 11.382], [7.602, 1.926, 6.842], [0.953, 1.858, 6.169], [1.793, 9.123, 10.33], [5.069, 4.354, 5.651], [8.746, 5.935, 9.492], [5.051, 9.098, 10.219], [4.864, 4.076, 11.4], [2.431, 1.623, 6.778], [10.278, 2.245, 7.223], [0.176, 1.183, 11.555], [7.806, 1.662, 10.499], [3.51, 1.493, 7.97], [5.62, 2.829, 5.331], [5.017, 1.381, 7.437], [8.603, 9.509, 11.84], [6.482, 4.305, 11.159], [8.871, 6.285, 5.673], [3.58, 4.984, 11.1], [0.773, 0.986, 10.027], [7.275, 6.494, 6.014], [10.129, 9.723, 17.82], [0.881, 8.091, 11.27], [2.263, 4.556, 7.269], [8.531, 4.134, 7.598], [6.595, 0.762, 9.996], [10.399, 9.663, 6.535], [6.222, 5.468, 5.259], [3.064, 0.186, 8.78], [9.781, 7.125, 17.902], [7.186, 9.444, 6.595], [0.95, 9.529, 20.053], [4.471, 10.536, 23.79], [5.851, 9.594, 17.865], [9.716, 8.43, 19.602], [9.708, 2.889, 21.788], [7.968, 8.096, 23.744], [7.974, 10.539, 23.793], [6.219, 4.137, 23.372], [9.71, 3.091, 19.67], [7.97, 1.478, 22.268], [4.511, 4.278, 19.812], [7.712, 4.284, 19.691], [4.469, 2.843, 23.74], [6.184, 3.051, 19.711], [4.474, 6.723, 22.267], [9.721, 0.359, 21.979], [2.695, 6.992, 18.275], [4.468, 5.286, 23.798], [0.879, 7.009, 20.105], [2.714, 2.883, 21.787], [0.974, 5.283, 23.802], [9.716, 8.137, 21.787], [6.223, 0.36, 21.975], [8.407, 5.786, 16.259], [7.115, 3.315, 14.907], [7.97, 9.407, 19.654], [2.739, 3.146, 19.703], [8.146, 6.923, 20.016], [2.588, 1.831, 18.145], [6.223, 9.388, 23.365], [6.216, 2.886, 21.784], [4.41, 5.778, 18.387], [7.969, 5.288, 23.802], [1.034, 5.688, 18.557], [1.048, 4.247, 19.99], [0.964, 2.841, 23.743], [9.718, 4.138, 23.377], [6.195, 8.414, 19.592], [6.222, 5.607, 21.983], [4.412, 1.712, 20.098], [7.971, 6.726, 22.272], [4.464, 6.987, 20.097], [4.45, 9.526, 19.942], [2.724, 9.385, 23.365], [0.974, 6.72, 22.27], [1.014, 0.454, 18.621], [9.578, 1.62, 15.11], [2.73, 8.132, 21.78], [7.963, 2.845, 23.745], [4.478, 8.094, 23.738], [9.722, 5.611, 21.99], [2.722, 8.398, 19.701], [4.47, 1.474, 22.265], [5.625, 2.596, 16.304], [2.677, 4.482, 18.038], [2.672, 9.779, 18.091], [0.962, 1.742, 20.208], [0.979, 8.091, 23.737], [4.369, 1.047, 16.292], [2.722, 5.605, 21.98], [9.722, 9.39, 23.37], [10.191, 1.982, 18.028], [0.668, 5.574, 16.405], [0.972, 10.532, 23.796], [7.93, 5.717, 18.347], [4.356, 0.443, 18.412], [6.038, 1.813, 18.1], [2.719, 0.357, 21.976], [0.97, 1.473, 22.27], [2.72, 4.137, 23.373], [8.003, 1.828, 20.078], [6.223, 8.136, 21.78], [3.605, 7.793, 9.29], [7.267, 2.856, 11.41], [4.709, 5.441, 14.848], [5.226, 9.353, 15.56], [3.055, 5.795, 13.891], [6.914, 0.831, 15.54], [10.386, 5.304, 12.264], [9.729, 4.641, 18.379], [10.44, 9.741, 14.863], [5.884, 4.305, 17.522], [4.346, 6.491, 16.291], [8.591, 5.79, 13.739], [6.215, 6.872, 18.237], [7.949, 1.726, 14.246], [8.088, 0.502, 17.908], [9.902, 7.526, 15.076], [4.088, 3.74, 15.365], [1.486, 3.235, 16.315]]}, "run_times": ["melt and quench of 2 cells with the learned potential PET-MAD, 64 runs (162 atoms): 2,706 to 5,179 s each on 4 vCPUs (AMD EPYC, Intel Xeon).", "r²SCAN relaxation, 128 runs (162 atoms): 121 to 1,333 s each on 16 vCPUs (AMD EPYC, Intel Xeon).", "HSE06 single point, 4 runs (162 atoms): 609 to 1,243 s each on 16 vCPUs (AMD EPYC, Intel Xeon)."]}